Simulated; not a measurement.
{"material": "amorphous SiO₂/largely crystalline HfO₂ with an oxide layer of 75% Y and 25% La", "family": "dipole layers between amorphous silica and largely crystalline hafnia", "design": {"dopant": "Y", "codopant": "La", "share": 25}, "added_cations_1e14_per_cm2": {"La": 1.81, "Y": 5.44}, "method": "Learned potentials made this structure. NEP89 quenched the two films, and PET-MAD relaxed them, and then, with every mass set to 25 u, melted the middle of the stack at 5000 K, held it at 3200 K for 4.5 ps, cooled it to 1400 K in 9 ps and then to 100 K, and relaxed it. r²SCAN at 500 eV (PAW, Γ point, dipole correction) then relaxed it for up to 12 steps, towards 0.12 eV/Å. Atoms tagged 0 stayed where the potentials put them, and those tagged 2 moved as one body. The undoped stacks' and crystalline oxides' values were calculated beforehand in the DFT code, with the same PAW files. A threshold shift is the vacuum step of a blank, which is the same stack with a layer of HfO₂, less this stack's.", "check_against_measurements": "This method missed its check: for six elements, differences between mean shifts were 0.32 V off, where 0.25 was allowed and predicting no change gives 0.44. That supports a large change's direction, and not its size. The other quantities are unchecked. Measured with Y alone, in other stacks: −0.14 V for 0.1 nm of its oxide, and −0.22 V for 0.7 nm (Zheng et al., IEEE Transactions on Electron Devices, 2022).", "limits": "There is no silicon channel, gate metal or fixed charge, and the layer was put at the interface by hand. The potentials have no explicit long-range electrostatics. PET-MAD's energies favour large dipoles more than r²SCAN's do, so it probably exaggerates differences between layers. The slab's free faces can set its gap. The melt's height is fixed by an assumed volume for each oxide, which the added thickness mostly repeats.", "note": "This is one small glass. Its step scatters from glass to glass by 0.6 to 1.2 V, depending on the layer, so only the mean of many is a prediction. A state's shares are as the DFT code divides it among the atoms, and another division would give other shares.", "zero_of_the_shifts": "The blank only adds HfO₂ to HfO₂, which should shift nothing, yet its vacuum step lies 0.26 ± 0.05 V from that of the stack with no layer, for an unknown cause. So the zero of these shifts is unsure by about that much, and those from the blank were mostly more negative than the measured ones.", "threshold_shift_of_all_cells_V": {"mean": -0.357, "standard_error": 0.072, "cells": 128, "mean_from_the_stack_with_no_layer": -0.092}, "r2SCAN": {"vacuum_step_hafnia_less_silica_eV": -1.332, "slab_gap_eV": 4.525, "highest_filled_state_shares": {"O": 0.93, "Si": 0.01, "Hf": 0.01, "Y": 0.02, "La": 0.03}, "lowest_empty_state_shares": {"O": 0.39, "Si": 0.0, "Hf": 0.6, "Y": 0.0, "La": 0.0}, "threshold_shift_V": -0.667, "largest_force_left_eV_per_angstrom": 0.115, "dopants": {"La": {"effective_coordination_number": 5.14, "oxygen_bond_angstrom": 2.375, "share_of_its_oxygens_on_Si": 0.18, "share_of_its_oxygens_on_Hf": 0.73}, "Y": {"effective_coordination_number": 5.16, "oxygen_bond_angstrom": 2.242, "share_of_its_oxygens_on_Si": 0.3, "share_of_its_oxygens_on_Hf": 0.57}}, "Si_O_Si_bridges": 43, "oxygens_on_one_Si": 10, "O_O_bonds": 0}, "HSE06_on_that_structure": {"vacuum_step_hafnia_less_silica_eV": -1.417, "slab_gap_eV": 5.543}, "structure_from_the_learned_potentials": {"cell_angstrom": [10.5, 10.5, 29.0], "elements": "O O O O Si O O Si O O O Si O O Si O O Si O O O O O O O O O O Si O Si O Si O O Si O Si O O O O Si O Si O O Si O O Si Si Si O O Si O O O O O Si Si O Si Si O Si Si Si O O O O O O O O O O O Hf Hf O Hf Hf O O O O O O O O O O O O O Hf O Hf O Hf O O O Hf O O O O Hf O O O O O Hf O Hf O Hf Hf Hf Hf Hf Hf Hf Hf O O O Hf Hf O O Hf O O O Hf O Hf O O O Y O La O O O Y La O Y O Y Y O Y O O", "tags": "10111101010011110011001101001001100010001001010101010111000000010100100111211111222121211122212122222212121112221111221211211111212212222222111211111111111111111111", "positions_angstrom": [[1.118, 1.887, 9.945], [8.316, 8.392, 5.464], [4.318, 3.668, 11.733], [10.275, 0.322, 15.983], [10.25, 1.793, 15.24], [8.244, 5.446, 12.911], [6.318, 6.711, 5.285], [4.924, 2.108, 11.856], [1.421, 1.264, 5.539], [6.237, 9.735, 10.49], [6.534, 1.057, 5.964], [5.37, 5.598, 5.977], [3.74, 9.672, 10.158], [4.258, 5.241, 9.696], [7.526, 9.091, 11.173], [0.566, 3.507, 11.884], [9.181, 1.003, 5.605], [1.27, 0.757, 8.836], [8.211, 9.977, 12.345], [9.358, 1.539, 11.258], [0.269, 9.429, 5.74], [5.67, 9.144, 5.772], [7.379, 7.57, 11.772], [3.046, 7.464, 9.021], [2.613, 5.385, 7.58], [6.434, 5.155, 11.072], [7.86, 4.992, 8.141], [8.038, 2.604, 7.322], [4.801, 5.165, 11.22], [3.978, 0.631, 5.74], [2.709, 4.539, 6.196], [8.895, 5.96, 10.275], [2.496, 8.711, 9.929], [3.137, 3.019, 6.493], [5.168, 0.045, 8.037], [8.206, 8.943, 8.364], [1.326, 9.709, 9.374], [0.126, 0.5, 6.123], [1.202, 4.577, 5.604], [2.591, 0.856, 7.909], [6.165, 0.02, 15.437], [9.595, 8.329, 7.786], [6.825, 8.054, 6.046], [1.875, 8.242, 11.38], [2.78, 1.459, 6.408], [4.938, 1.488, 10.344], [8.992, 4.563, 5.802], [7.748, 6.004, 11.434], [10.44, 6.802, 5.811], [9.281, 1.45, 13.872], [10.389, 5.257, 6.284], [1.059, 8.822, 12.676], [3.793, 6.082, 8.421], [2.09, 8.839, 13.925], [9.527, 3.54, 9.692], [9.424, 0.54, 12.51], [3.939, 5.173, 5.308], [8.042, 10.459, 7.799], [7.034, 8.044, 7.675], [0.086, 0.824, 7.735], [4.993, 6.322, 7.378], [9.786, 8.22, 6.17], [7.77, 4.099, 6.792], [8.522, 8.926, 9.926], [9.235, 4.966, 9.011], [5.038, 0.01, 9.676], [6.305, 4.276, 6.133], [5.329, 0.082, 6.414], [10.396, 2.67, 10.716], [7.97, 1.132, 6.687], [10.423, 5.112, 7.919], [0.374, 10.293, 12.499], [10.216, 5.146, 18.009], [10.08, 3.507, 20.041], [5.991, 6.954, 23.661], [7.655, 8.49, 17.522], [7.418, 3.45, 19.774], [7.475, 6.978, 19.601], [7.455, 8.112, 14.606], [2.48, 1.525, 18.523], [8.754, 1.703, 21.898], [2.034, 8.7, 23.287], [4.62, 10.451, 22.188], [9.414, 3.079, 15.888], [9.868, 3.453, 22.188], [6.296, 5.213, 19.538], [6.032, 5.197, 21.705], [7.666, 5.16, 17.862], [7.425, 10.373, 19.628], [5.128, 8.905, 17.916], [8.433, 6.949, 23.713], [3.181, 10.45, 23.711], [3.505, 5.201, 21.899], [4.833, 10.457, 20.024], [0.74, 6.952, 23.659], [4.912, 3.376, 20.115], [5.991, 3.45, 23.662], [0.783, 8.699, 21.702], [3.182, 3.45, 23.715], [2.033, 5.2, 23.287], [8.432, 10.45, 23.711], [7.286, 8.699, 23.288], [7.64, 1.8, 17.874], [2.034, 1.698, 23.287], [10.048, 6.9, 19.959], [0.782, 5.201, 21.701], [10.462, 10.428, 19.938], [0.869, 8.499, 19.581], [4.979, 6.978, 20.011], [3.504, 1.702, 21.898], [8.756, 8.7, 21.898], [8.753, 5.202, 21.897], [8.871, 7.007, 14.062], [1.938, 7.086, 16.119], [4.912, 4.938, 18.118], [2.305, 9.188, 18.342], [8.432, 3.452, 23.714], [6.032, 1.692, 21.705], [6.238, 8.703, 16.022], [0.781, 1.692, 21.703], [3.641, 3.359, 18.56], [4.942, 1.788, 17.989], [7.284, 1.699, 23.289], [6.305, 8.658, 19.582], [3.815, 0.038, 18.162], [1.027, 5.155, 19.574], [0.89, 1.856, 19.656], [8.806, 3.423, 18.231], [4.619, 3.452, 22.191], [6.358, 1.675, 19.514], [3.182, 6.95, 23.712], [6.032, 8.698, 21.704], [2.178, 3.527, 20.003], [9.87, 10.451, 22.186], [7.284, 5.2, 23.289], [3.504, 8.7, 21.898], [0.741, 3.452, 23.657], [4.62, 6.952, 22.188], [5.992, 10.452, 23.66], [0.74, 10.451, 23.659], [4.747, 7.441, 15.602], [8.881, 6.833, 18.077], [10.268, 8.504, 17.868], [9.87, 6.951, 22.186], [2.27, 4.694, 17.74], [2.185, 5.053, 14.251], [9.489, 6.392, 15.798], [1.43, 9.246, 16.128], [3.754, 1.522, 12.856], [7.355, 3.26, 14.256], [10.363, 7.81, 13.083], [2.085, 6.849, 19.589], [4.253, 6.228, 12.257], [3.286, 6.912, 14.097], [3.651, 6.873, 17.783], [3.269, 10.476, 16.216], [0.885, 5.098, 16.014], [5.448, 3.139, 15.118], [2.247, 3.272, 13.092], [4.556, 1.237, 14.934], [6.336, 2.058, 12.6], [8.991, 0.013, 17.975], [10.213, 1.904, 18.113], [1.216, 2.339, 14.814]]}, "structure_after_r2SCAN": {"cell_angstrom": [10.5, 10.5, 29.0], "elements": "O O O O Si O O Si O O O Si O O Si O O Si O O O O O O O O O O Si O Si O Si O O Si O Si O O O O Si O Si O O Si O O Si Si Si O O Si O O O O O Si Si O Si Si O Si Si Si O O O O O O O O O O O Hf Hf O Hf Hf O O O O O O O O O O O O O Hf O Hf O Hf O O O Hf O O O O Hf O O O O O Hf O Hf O Hf Hf Hf Hf Hf Hf Hf Hf O O O Hf Hf O O Hf O O O Hf O Hf O O O Y O La O O O Y La O Y O Y Y O Y O O", "tags": "10111101010011110011001101001001100010001001010101010111000000010100100111211111222121211122212122222212121112221111221211211111212212222222111211111111111111111111", "positions_angstrom": [[1.126, 1.895, 9.946], [8.316, 8.392, 5.464], [4.424, 3.617, 11.696], [10.532, 0.096, 15.776], [10.376, 1.601, 15.141], [8.246, 5.306, 12.835], [6.318, 6.711, 5.285], [5.007, 2.06, 11.814], [1.421, 1.264, 5.539], [6.213, 9.652, 10.485], [6.534, 1.057, 5.964], [5.37, 5.598, 5.977], [3.742, 9.754, 10.136], [4.235, 5.176, 9.653], [7.522, 9.002, 11.161], [0.455, 3.445, 11.91], [9.181, 1.003, 5.605], [1.27, 0.757, 8.836], [8.214, 9.879, 12.327], [9.374, 1.408, 11.173], [0.269, 9.429, 5.74], [5.67, 9.144, 5.772], [7.328, 7.478, 11.694], [3.116, 7.497, 8.968], [2.613, 5.385, 7.58], [6.518, 5.038, 10.899], [7.86, 4.992, 8.141], [8.038, 2.604, 7.322], [4.902, 5.095, 11.124], [3.978, 0.631, 5.74], [2.709, 4.539, 6.196], [8.952, 5.963, 10.268], [2.536, 8.727, 9.87], [3.137, 3.019, 6.493], [5.168, 0.045, 8.037], [8.206, 8.943, 8.364], [1.334, 9.703, 9.352], [0.126, 0.5, 6.123], [1.202, 4.577, 5.604], [2.591, 0.856, 7.909], [6.415, -0.27, 15.242], [9.595, 8.329, 7.786], [6.825, 8.054, 6.046], [1.982, 8.177, 11.293], [2.78, 1.459, 6.408], [5.097, 1.488, 10.291], [8.992, 4.563, 5.802], [7.761, 5.932, 11.387], [10.44, 6.802, 5.811], [9.388, 1.329, 13.787], [10.389, 5.257, 6.284], [1.179, 8.718, 12.597], [3.793, 6.082, 8.421], [2.244, 8.752, 13.815], [9.493, 3.516, 9.677], [9.462, 0.408, 12.434], [3.939, 5.173, 5.308], [8.042, 10.459, 7.799], [7.034, 8.044, 7.675], [0.086, 0.824, 7.735], [4.993, 6.322, 7.378], [9.786, 8.22, 6.17], [7.77, 4.099, 6.792], [8.53, 8.906, 9.919], [9.235, 4.966, 9.011], [5.078, -0.008, 9.666], [6.305, 4.276, 6.133], [5.329, 0.082, 6.414], [10.346, 2.624, 10.697], [7.97, 1.132, 6.687], [10.423, 5.112, 7.919], [0.403, 10.141, 12.416], [10.59, 4.808, 17.835], [10.491, 3.169, 19.851], [6.413, 6.606, 23.456], [8.006, 8.181, 17.378], [7.799, 3.126, 19.598], [7.88, 6.638, 19.429], [7.932, 7.918, 14.522], [2.88, 1.187, 18.335], [9.175, 1.355, 21.694], [2.455, 8.352, 23.082], [5.042, 10.103, 21.983], [9.469, 2.799, 15.847], [10.289, 3.105, 21.983], [6.683, 4.884, 19.342], [6.454, 4.85, 21.5], [8.038, 4.835, 17.67], [7.815, 10.024, 19.484], [5.496, 8.57, 17.704], [8.855, 6.601, 23.508], [3.603, 10.102, 23.507], [3.926, 4.853, 21.695], [5.224, 10.106, 19.818], [1.162, 6.605, 23.454], [5.298, 3.03, 19.902], [6.413, 3.102, 23.458], [1.205, 8.351, 21.497], [3.603, 3.102, 23.51], [2.455, 4.852, 23.082], [8.854, 10.102, 23.506], [7.707, 8.352, 23.084], [8.024, 1.437, 17.75], [2.456, 1.35, 23.082], [10.452, 6.568, 19.758], [1.204, 4.853, 21.496], [10.86, 10.096, 19.736], [1.264, 8.162, 19.388], [5.381, 6.644, 19.799], [3.926, 1.354, 21.694], [9.177, 8.352, 21.693], [9.175, 4.854, 21.692], [9.209, 6.69, 13.975], [2.268, 6.841, 15.946], [5.304, 4.615, 17.92], [2.694, 8.88, 18.174], [8.854, 3.104, 23.51], [6.453, 1.344, 21.5], [6.576, 8.434, 15.842], [1.203, 1.344, 21.498], [4.051, 3.024, 18.329], [5.345, 1.44, 17.808], [7.706, 1.351, 23.084], [6.702, 8.316, 19.373], [4.214, -0.283, 17.946], [1.431, 4.813, 19.372], [1.29, 1.527, 19.448], [9.179, 3.094, 18.067], [5.04, 3.104, 21.986], [6.737, 1.334, 19.341], [3.603, 6.602, 23.508], [6.454, 8.35, 21.5], [2.589, 3.196, 19.777], [10.292, 10.104, 21.981], [7.706, 4.852, 23.084], [3.926, 8.353, 21.693], [1.163, 3.104, 23.452], [5.041, 6.604, 21.984], [6.413, 10.104, 23.456], [1.162, 10.103, 23.454], [5.11, 7.179, 15.346], [9.26, 6.506, 17.898], [10.647, 8.194, 17.671], [10.292, 6.603, 21.981], [2.66, 4.377, 17.523], [2.424, 4.897, 14.006], [9.828, 6.039, 15.683], [1.708, 9.013, 16.021], [3.789, 1.419, 12.705], [7.424, 3.148, 14.363], [10.588, 7.589, 12.967], [2.475, 6.514, 19.377], [4.464, 6.223, 12.128], [3.477, 6.799, 13.951], [4.027, 6.552, 17.578], [3.572, 10.203, 16.02], [1.256, 4.779, 15.853], [5.526, 2.856, 15.196], [2.27, 3.112, 12.919], [4.797, 0.937, 14.687], [6.345, 1.932, 12.683], [9.355, -0.324, 17.849], [10.617, 1.592, 17.902], [1.273, 2.361, 14.762]]}, "run_times": ["melt and quench of 2 cells with the learned potential PET-MAD, 64 runs (164 atoms): 2,254 to 5,238 s each on 4 vCPUs (AMD EPYC, Intel Xeon).", "r²SCAN relaxation, 128 runs (164 atoms): 128 to 759 s each on 16 vCPUs (AMD EPYC, Intel Xeon).", "HSE06 single point, 4 runs (164 atoms): 476 to 512 s each on 16 vCPUs (AMD EPYC)."]}